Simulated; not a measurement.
{"property": "XPS core-level shifts at a defect", "host": "β-Ga₂O₃", "formula": "Ga2O3", "space_group": "C2/m", "defect": "Sn on a site of Ga next to Zn on a site of Ga", "symbol": "Sn_Ga–Zn_Ga(0)", "charge": 0, "series": ["Core-level shifts of Sn in β-Ga₂O₃", "Core-level shifts of Zn in β-Ga₂O₃", "Core-level shifts of the host's atoms around a guest on a site of Ga next to Zn on a site of Ga in β-Ga₂O₃"], "method": "Every value is calculated by DFT, and not measured, in the plane-wave PAW program VASP 6.6.1. The cell has 170 sites, on a lattice from r²SCAN in our DFT code, with one mean-value k-point, a cutoff of 410 eV, a finer grid for the density than usual and the PAW files Ga_d_GW, O, Sn_d and Zn. The start is the lowest state of this charge in an earlier search of many sites, shapes and spins, in r²SCAN and HSE06. Its relaxation is in the meta-GGA r²SCAN, as a closed shell. That state's bonds, charges and core levels are used to choose at most three atoms, within 5.5 Å of the defect. On that structure, r²SCAN, the screened hybrid HSE06 and the GGA PBEsol give each one's binding energy as the difference of two total energies (ΔSCF), without and with a whole core hole. Its electron leaves the cell, the valence electrons relax, and the atoms and the other core electrons are held. The hole has no spin, and there is no spin–orbit coupling. Such an energy holds a constant of the PAW file, so only its shift is given, from a reference in the same supercell. Our own code aligns each cell with the perfect one by its far atoms' core levels, and takes out the potential of a charged defect's images, as Kumagai and Oba's point charges (Phys. Rev. B 89, 195205) in the crystal's calculated static permittivity. Bader charges are from critic2, with the smooth valence density summed in the whole density's basins, so they can differ from all-electron ones. The warm-ups start from neutral atoms' density, which in a charged cell draws a harmless warning from VASP's mixer (BRMIX).", "definitions": "A positive shift is to a higher binding energy. It's that between two peaks of one sample, with one Fermi level, in the limit of few defects. A defect that moves the Fermi level also moves all the peaks together, which isn't counted. A charged defect's own potential is counted, with no screening by free carriers or by a nearby defect of the other sign. The initial-state part is from the Kohn–Sham core level in the ground state, and the screening part is the rest, which is negative where the electrons screen the hole better than at the reference. The final state is the one that an SCF with a closed shell reached, and there are no satellites, widths or intensities. Few atoms lie beside a dilute defect, so a shift doesn't show that its peak could be seen. A small v is a vacancy.", "lab_check": "This method missed its lab check, whose mark was a mean miss of 25%. On 36 shifts of a host's atom with one or two known bonds changed, r²SCAN's mean miss was 0.63 eV, or 56% of the measured shifts' mean size (59% in HSE06 and 52% in PBEsol). Of the 34 that were measured at 0.3 eV or more, it gave 33 the right sign and 1 almost no shift, but it gave the smaller shift of Si–H in silicon the wrong sign. All are lines of O, C, Si, Ge or As, so no metal's line was checked, and none was measured at a lone defect in a bulk crystal. They are of the same bond at a surface, at an interface or in a film, where its strain, screening and charge differ. Our shift was too large in 13 of the 14 where our defect was charged (mostly O–H), and too small in 15 of the 22 where it was neutral. On 6 shifts between two forms of a guest, mostly in heavily doped or implanted samples, r²SCAN's mean miss was 2.55 eV (89%), with every sign right. Most of that miss is from two shifts in SiO₂ between forms of opposite charge, which it made about 2.5 times too large.", "known_error": "In our tests in r²SCAN, a cell about twice as large moved 35 shifts at 16 charged defects by a mean 0.02 eV (1.5% of their mean size) and at most 0.08, and 12 shifts at 6 neutral ones by a mean 0.04 eV (6%) and at most 0.15, at a deep defect in silicon. A cutoff of 600 eV with harder PAW files for the light elements moved 20 shifts by a mean 0.01 eV (0.7%). Like atoms' core levels in the perfect cells differ by up to 0.04 eV, and mostly by under 0.01, so a shift of under 0.1 eV means little. Searching 61 defects again, with three times the random moves, found a lower state at 7 of their 183 stable charges (4%).", "lines": [{"line": "Sn 3d", "atom": "Sn1", "which": "the defect's own Sn", "neighbours_in_r²SCAN": "6 O at 1.99 to 2.12 Å", "Bader_charge_in_r²SCAN_e": 2.56, "against": "the line of Sn_Ga(+1) in the same crystal", "shift_eV": {"r²SCAN": -0.49, "HSE06": -0.5, "PBEsol": -0.47}, "agreement_between_methods": "The three methods agree on the sign. They span 0.03 eV, or 6% of their mean size.", "parts_in_r²SCAN_eV": {"initial_state": -0.5, "screening": 0.01}, "alignment_and_images_included_in_r²SCAN_eV": -0.34, "reference_sites_in_r²SCAN": [{"neighbours": "6 O at 2.02 to 2.10 Å", "Bader_charge_e": 2.56}]}, {"line": "Zn 2p", "atom": "Zn2", "which": "the defect's own Zn", "neighbours_in_r²SCAN": "6 O at 1.99 to 2.27 Å", "Bader_charge_in_r²SCAN_e": 1.39, "against": "the line of Zn_Ga(-1) in the same crystal", "shift_eV": {"r²SCAN": 0.46, "HSE06": 0.47, "PBEsol": 0.45}, "agreement_between_methods": "The three methods agree on the sign. They span 0.02 eV, or 4% of their mean size.", "parts_in_r²SCAN_eV": {"initial_state": 0.47, "screening": -0.01}, "alignment_and_images_included_in_r²SCAN_eV": 0.39, "reference_sites_in_r²SCAN": [{"neighbours": "6 O at 2.00 to 2.21 Å", "Bader_charge_e": 1.38}]}, {"line": "O 1s", "atom": "O3", "which": "the O whose bonds the defect changes most, or one of several such, which is on or near a site of its own, 2.0 Å from the nearest part of the defect", "neighbours_in_r²SCAN": "1 Ga at 1.83 Å, 1 Sn at 1.99 Å and 1 Zn at 2.06 Å", "Bader_charge_in_r²SCAN_e": -1.29, "against": "the line of O on the same kind of site in the perfect crystal", "shift_eV": {"r²SCAN": -0.04, "HSE06": -0.04, "PBEsol": -0.05}, "shift_from_the_mean_line_of_all_its_sites_eV": {"r²SCAN": -0.26, "HSE06": -0.27, "PBEsol": -0.27}, "agreement_between_methods": "The three methods agree that it's within 0.1 eV of zero. They span 0.01 eV.", "parts_in_r²SCAN_eV": {"initial_state": 0.03, "screening": -0.07}, "alignment_and_images_included_in_r²SCAN_eV": 0.05, "reference_sites_in_r²SCAN": [{"share": 0.33, "neighbours": "4 Ga at 1.87 to 2.08 Å", "Bader_charge_e": -1.31, "shift_from_the_mean_eV": 0.1}, {"share": 0.33, "neighbours": "3 Ga at 1.84 to 1.94 Å", "Bader_charge_e": -1.3, "shift_from_the_mean_eV": 0.12}, {"is_this_atom's": true, "share": 0.33, "neighbours": "3 Ga at 1.84 to 1.94 Å", "Bader_charge_e": -1.3, "shift_from_the_mean_eV": -0.22}]}], "structure_in_r²SCAN": {"shape": "One Sn lies on a 6-fold site of Ga, with 6 O at 1.99 to 2.12 Å. One Zn lies on a 6-fold site of Ga, with 6 O at 1.99 to 2.27 Å. Those two atoms are 3.11 Å apart. The site of Ga that holds Sn is of kind 2 of 2, which has 6 O at 1.94 to 2.07 Å in the perfect crystal. The site of Ga that holds Zn is of kind 2 of 2, which has 6 O at 1.94 to 2.07 Å in the perfect crystal.", "largest_force_eV_per_Å": 0.02, "triplet_above_the_closed_shell_at_this_structure_and_k_point_eV": 3.52, "nearest_and_most_shifted_atoms": {"columns": "atom, x, y and z (Å from the defect's middle), Bader charge (e), and initial-state shift (eV; Ga 2p, O 1s, Sn 3d and Zn 2p) from its own site in the perfect crystal, or for one of the defect's own atoms from its reference", "rows": ["Sn1 -0.007 1.555 0.027 +2.56 -0.50", "Zn2 0.007 -1.555 -0.026 +1.39 +0.47", "O3 0.432 0.065 -1.224 -1.29 +0.03", "O4 0.441 -3.118 -1.186 -1.29 -0.50", "O5 -1.963 -1.465 -0.333 -1.29 -0.42", "O6 -2.000 1.567 -0.342 -1.31 +0.40", "O7 0.343 3.166 -1.175 -1.30 +0.43", "O8 -0.144 0.111 1.501 -1.30 +0.03", "O9 1.959 1.601 0.709 -1.31 +0.26", "O10 1.951 -1.464 0.782 -1.30 -0.33", "O11 -0.168 3.123 1.441 -1.31 +0.40", "O12 -0.144 -3.096 1.460 -1.30 -0.39", "Ga13 0.011 -4.524 0.026 +2.00 -0.26", "Ga14 1.718 -2.999 2.108 +2.00 -0.17", "Ga15 -0.008 4.677 0.026 +2.00 +0.19", "Ga16 1.752 0.002 2.150 +2.00 +0.00"]}, "references": {"Sn_Ga(+1)": "One Sn lies on a 6-fold site of Ga, with 6 O at 2.02 to 2.10 Å. The site of Ga that holds Sn is of kind 2 of 2, which has 6 O at 1.94 to 2.07 Å in the perfect crystal.", "Zn_Ga(-1)": "One Zn lies on a 6-fold site of Ga, with 6 O at 2.00 to 2.21 Å. The site of Ga that holds Zn is of kind 2 of 2, which has 6 O at 1.94 to 2.07 Å in the perfect crystal."}, "primitive_cell_Å": ["0.0000 3.0398 0.0000", "-1.3888 0.0000 5.6410", "6.1283 -1.5199 0.0022"], "supercell_matrix": [[-2, -2, -1], [-4, 1, 0], [1, -1, -2]], "nearest_image_Å": 12.6}, "run_times": ["r²SCAN relaxation in VASP, with core levels and a triplet's single point, 3 runs (170 atoms): 1,281 to 1,948 s each on 16 vCPUs (AMD EPYC).", "r²SCAN relaxation of the perfect cell in VASP, with core levels (170 atoms): 1,010 s on 16 vCPUs (AMD EPYC).", "r²SCAN single point in VASP, and its Bader charges in critic2, 4 runs (170 atoms): 614 to 858 s each on 16 vCPUs (AMD EPYC, Intel Xeon).", "r²SCAN single points without a core hole and with each, in VASP, from a semilocal warm-up, 4 runs (170 atoms): 1,402 to 3,756 s each on 16 vCPUs (AMD EPYC).", "HSE06 single point without a core hole, in VASP, from a semilocal warm-up, 4 runs (170 atoms): 2,408 to 3,447 s each on 16 vCPUs (AMD EPYC).", "HSE06 single point with a core hole, in VASP, from a semilocal warm-up, 8 runs (170 atoms): 2,247 to 3,266 s each on 16 vCPUs (AMD EPYC, Intel Xeon).", "PBEsol single points without a core hole and with each, in VASP, from a semilocal warm-up, 4 runs (170 atoms): 681 to 1,589 s each on 16 vCPUs (AMD EPYC, Intel Xeon).", "PBEsol single point without a core hole, in VASP, from a semilocal warm-up (170 atoms): 371 s on 16 vCPUs (AMD EPYC)."]}